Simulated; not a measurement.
{"formula": "Cu3VTe2Se2", "space_group": "Cmm2", "property": "Seebeck coefficient against doping and temperature", "of": {"carriers": "holes"}, "method": {"name": "Boltzmann equation at a constant relaxation time, on r²SCAN's bands with spin–orbit coupling", "program": "The DFT code and BoltzTraP2 26.3.1", "known_error": "In our tests on 18 doped crystals with gaps under 1 eV in r²SCAN, it missed 76 measured coefficients by 24 μV/K in the median, and nine in ten by under 100."}, "notes": ["BoltzTraP2 interpolated the bands from 237 k-points that symmetry leaves distinct, and misses further points near the edges by about 1 meV.", "Each mass is that of one parabolic band with as many holes and the same conductivity or Seebeck coefficient. Those are of the holes alone, and count the undoped crystal's own among them.", "The values without an axis are for grains of all orientations side by side.", "While one sign of carrier conducts, the coefficient depends on how the relaxation time changes with energy, and not on its length. The second set of values has scattering in proportion to the density of states, which in doped crystals missed measurements by more, nearly always falling short, and sometimes had the wrong sign.", "Doping only moves the Fermi level in the static crystal's bands, which is crude at 10²¹ per cm³. Phonon drag and polarons are left out, and whether the crystal can be so doped or so heated isn't calculated.", "The remaining notes are on the crystal's structure and ground state.", "r²SCAN puts Cu's and Ag's filled d levels too high, so such a compound's gap is typically 0.6 to 1.1 eV too narrow, and can close."], "caution": "Some of these results are doubtful; see the notes after them.", "structure": {"cell": {"a": 8.005, "b": 8.27, "c": 5.734}, "sites": [["Cu", "2a", 0, 0, 0], ["Cu", "4c", 0.25, 0.25, 0.4843], ["V", "2a", 0, 0, 0.4897], ["Te", "4d", 0.2613, 0, 0.7469], ["Se", "4e", 0, 0.2317, 0.2541]], "relaxed_in": "r²SCAN", "starting_structure": "a calculated one from the Materials Project"}, "values": {"net_doping_per_cm3": [1e+18, 1e+19, 1e+20, 1e+21], "seebeck_coefficient_microvolt_per_K": {"300 K": [401, 212, 83, 52], "600 K": [500, 331, 175, 90], "900 K": [315, 371, 248, 120]}, "seebeck_coefficient_with_scattering_by_density_of_states_microvolt_per_K": {"300 K": [344, 156, 21, 10], "600 K": [427, 239, 71, 17], "900 K": [345, 287, 124, 26]}, "seebeck_coefficient_by_axis_microvolt_per_K": {"a": {"300 K": [404, 214, 81, 43], "600 K": [497, 326, 165, 77], "900 K": [307, 358, 232, 105]}, "b": {"300 K": [406, 217, 95, 54], "600 K": [516, 350, 196, 95], "900 K": [333, 393, 269, 127]}, "c": {"300 K": [395, 205, 74, 59], "600 K": [490, 320, 167, 100], "900 K": [305, 365, 247, 130]}}, "conductivity_over_relaxation_time_1e18_per_ohm_m_s": {"300 K": [0.053, 0.52, 4.2, 31], "600 K": [0.048, 0.44, 3.8, 29], "900 K": [0.24, 0.46, 3.4, 26]}, "conductivity_over_relaxation_time_by_axis_1e18_per_ohm_m_s": {"a": {"300 K": [0.067, 0.65, 5.4, 33], "600 K": [0.06, 0.55, 4.7, 30], "900 K": [0.29, 0.54, 4.0, 27]}, "b": {"300 K": [0.043, 0.42, 3.7, 36], "600 K": [0.042, 0.39, 3.7, 34], "900 K": [0.24, 0.45, 3.5, 31]}, "c": {"300 K": [0.049, 0.47, 3.5, 24], "600 K": [0.041, 0.37, 3.1, 23], "900 K": [0.2, 0.38, 2.8, 21]}}, "undoped_seebeck_coefficient_microvolt_per_K": {"600 K": 379, "900 K": 295}, "undoped_seebeck_coefficient_with_scattering_by_density_of_states_microvolt_per_K": {"600 K": 534, "900 K": 351}, "undoped_seebeck_coefficient_by_axis_microvolt_per_K": {"a": {"600 K": 393, "900 K": 288}, "b": {"600 K": 361, "900 K": 312}, "c": {"600 K": 379, "900 K": 284}}, "undoped_conductivity_over_relaxation_time_1e18_per_ohm_m_s": {"600 K": 0.014, "900 K": 0.22}, "undoped_conductivity_over_relaxation_time_by_axis_1e18_per_ohm_m_s": {"a": {"600 K": 0.017, "900 K": 0.27}, "b": {"600 K": 0.013, "900 K": 0.22}, "c": {"600 K": 0.012, "900 K": 0.19}}, "undoped_carriers_of_each_sign_per_cm3": {"600 K": 2.6e+17, "900 K": 5.2e+18}, "fermi_level_below_the_valence_band_top_eV": {"300 K": [-0.06, 0.01, 0.13, 0.35], "600 K": [-0.17, -0.05, 0.1, 0.33], "900 K": [-0.2, -0.14, 0.04, 0.3]}, "conductivity_mass_in_electron_masses": {"300 K": [0.53, 0.55, 0.67, 0.92], "600 K": [0.64, 0.65, 0.73, 0.97], "900 K": [0.77, 0.77, 0.83, 1.1]}, "seebeck_mass_in_electron_masses": {"300 K": [0.49, 0.49, 0.63, 1.7], "600 K": [0.64, 0.66, 0.83, 1.6], "900 K": [0.91, 0.92, 1.0, 1.5]}, "highest_power_factor_over_relaxation_time_1e10_W_per_m_K2_s": {"300 K": 8.2, "600 K": 24, "900 K": 38}, "doping_at_that_power_factor_per_cm3": {"300 K": 1e+21, "600 K": 9e+20, "900 K": 9e+20}, "seebeck_coefficient_at_that_power_factor_microvolt_per_K": {"300 K": 52, "600 K": 95, "900 K": 128}, "with_a_coefficient_of_at_least_100_microvolt_per_K": {"highest_power_factor_over_relaxation_time_1e10_W_per_m_K2_s": {"300 K": 2.7, "600 K": 24}, "doping_at_that_power_factor_per_cm3": {"300 K": 6e+19, "600 K": 8e+20}, "seebeck_coefficient_at_that_power_factor_microvolt_per_K": {"300 K": 101, "600 K": 101}}, "gap_of_these_bands_eV": 0.65}, "ground_state": {"method": "r²SCAN", "program": "dft", "energy_above_hull_meV_per_atom": 2, "magnetic_order": "none"}, "notes_on_the_results": {"notes": ["The undoped crystal's own electrons and holes change the coefficient by 10 μV/K or more up to 10¹⁸ per cm³ at 600 K and up to 10¹⁹ at 900 K, and the second set's often at heavier doping and lower temperature too. Those values hang on the gap, and on giving electrons and holes the same relaxation time. r²SCAN usually makes a gap too narrow.", "The bands have a gap of 0.65 eV, against a gap of 0.70 eV without spin–orbit coupling.", "Within 0.3 eV of their top, the valence bands have maxima at the zone-boundary point k = (0, 1, 0.5) (one valley) and at the zone-boundary point k = (0, 1, 0.5) (one valley, 0.18 eV lower). Here k is in the reciprocal axes of the conventional cell. Valleys with a barrier of under 15 meV between them count as one.", "The undoped values hang on the gap, and the coefficient above all on the assumption that electrons and holes have the same relaxation time. At 300 K the gap is too wide for the sums to give them.", "The highest power factor is sought among the dopings of 10¹⁷ to 10²¹ per cm³ that give the coefficient the carriers' own sign, and leave the Fermi level within 0.5 eV of the gap. At 300 K it is still rising at one of those limits. At 300 and 600 K its coefficient is under 100 μV/K in size, so the carriers' own conduction of heat would leave a poor thermoelectric."]}, "run_times": {"this_property": ["r²SCAN+SOC single point with band energies, 3 runs (8 atoms, 96 k-points): from 29 s (bands at 31 k-points) to 80 s (bands at 201 k-points) on 16 vCPUs (Intel Xeon), summing to 2.3 min.", "BoltzTraP2, band interpolation and Boltzmann transport (8 atoms, 16 bands, 237 irreducible k-points): 7 s on 4 vCPUs (AMD EPYC).", "BoltzTraP2, band interpolation and search for valleys (8 atoms, 16 bands, 237 irreducible k-points): 3 s on 4 vCPUs (AMD EPYC).", "Together these used 38 vCPU-minutes."]}}